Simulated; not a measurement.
{"formula": "Tl2GaF8", "space_group": "C2/m", "property": "orbital make-up of the electronic states", "method": {"name": "r²SCAN, with Löwdin's projections of the states", "program": "our DFT code", "known_error": "In our tests on 61 crystals, our DFT code and VASP agreed within 0.05 eV on a centre and 1 point on a share nine times in ten, but another choice of orbitals often changes a share by 10 to 60% of itself, and typically moves a centre by 0.1 eV, or by 0.3 for an early metal's d and 0.7 for a metal's p."}, "notes": ["Our DFT code projects the states on free atoms' orbitals, made orthogonal by Löwdin's method, and our own script averages over energy, so counts and shares are approximate.", "A shell's centre is the mean energy of the middle 80% of its filled states, over all its element's atoms, and its marks are the means around their 10% and 90% points. Its count includes its share of the bonds, so a formally empty shell has one too.", "What a shell has below the lowest energy that is counted, as in the 2s bands of N, O and F, is left out, so its count can be short.", "Energies are from the Fermi level, and states are counted down to −12 eV, or −17 for Tl 6s and Ga 4s. A shell may have gaps between its marks, so its centre is a mean and needn't be a level. Weight in a distant band can pull a mark far out, and the centre too.", "Densities of states are of both spins, and are converged to about 5%, except beside narrow peaks and in dips. Those at the Fermi level are averaged over about 0.1 eV, so beside a steep edge they take in its tail.", "The rest of the states lies in shells that aren't named, such as most elements' outer s, or in no orbital, as between the atoms.", "These states are calculated without spin–orbit coupling, which would split Tl 6p."], "caution": "The crystal's structure or ground state is in some doubt; see the notes after the results.", "values": {"filled_shells": {"Tl 6s": {"electrons_per_atom": 0.9, "centre_eV": -5.71, "lower_mark_eV": -8.5, "upper_mark_eV": -0.3}, "Tl 6p": {"electrons_per_atom": 0.5, "centre_eV": -5.78, "lower_mark_eV": -7.1, "upper_mark_eV": -4.3}, "Ga 4s": {"electrons_per_atom": 0.4, "centre_eV": -8.32, "lower_mark_eV": -9.5, "upper_mark_eV": -5.5}, "Ga 4p": {"electrons_per_atom": 0.6, "centre_eV": -6.26, "lower_mark_eV": -7.6, "upper_mark_eV": -4.7}, "F 2p": {"electrons_per_atom": 5.5, "centre_eV": -4.97, "lower_mark_eV": -7.3, "upper_mark_eV": -3.8}}, "states_at_the_fermi_level_per_eV_per_atom": 0.11, "mean_states_per_eV_per_atom_in_ranges_from_the_fermi_level": {"−1.5 to 0 eV": 0.058, "−0.3 to 0 eV": 0.11, "0 to 0.3 eV": 0.11, "0 to 1.5 eV": 0.18}, "shares_at_the_fermi_level_percent": {"Tl 6s": 55, "F 2p": 32, "Tl 6p": 4, "Ga 4p": 2, "Ga 4s": 1, "the rest": 7}, "states_at_the_fermi_level_per_eV_per_atom_of_its_element": {"Tl 6s": 0.32, "Tl 6p": 0.024, "Ga 4s": 0.008, "Ga 4p": 0.022, "F 2p": 0.046}}, "structure": {"cell": {"a": 9.418, "b": 7.208, "c": 4.581, "beta": 109.12}, "sites": [["Tl", "4i", 0.3319, 0, 0.6356], ["Ga", "2a", 0, 0, 0], ["F", "4i", 0.1215, 0, 0.7573], ["F", "4i", 0.4113, 0, 0.1984], ["F", "8j", 0.1339, 0.1825, 0.256]], "relaxed_in": "r²SCAN", "starting_structure": "a calculated one from the Alexandria database"}, "ground_state": {"method": "r²SCAN", "program": "our DFT code", "energy_above_hull_meV_per_atom": 66, "magnetic_order": "none"}, "notes_on_the_results": {"notes": ["Within 1.5 eV of the Fermi level the density of states, per eV and atom and averaged over about 0.1 eV, is highest (0.37) at +0.80 eV. It stays above half of that from +0.38 to +1.08 eV. Within 1.5 eV of the Fermi level it is lowest (0.000) at the upper end of that range.", "The remaining notes are on the crystal's structure and ground state.", "The ground state's Fermi level lies about 1.9 eV above a gap of about 1.6 eV, with 1 electron between them for every 11 atoms.", "In our runs, under 1% of the halogen-rich crystals that began from a measured structure were metals without moments. So the real crystal may distort, split its valences or take moments, and have a gap, though HSE06 seldom opened one in such a metal's own structure."]}, "run_times": {"this_property": ["Our DFT code, r²SCAN single point with density of states (11 atoms, 392 k-points, 2,160-point k-mesh for the density of states): 16 s on 16 vCPUs (AMD EPYC)."]}}